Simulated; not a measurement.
{"formula": "C13H8BrI2NO", "space_group": "P-1", "property": "electric field gradients and quadrupole couplings", "method": {"name": "r²SCAN+rVV10", "program": "dft", "known_error": "In our tests on 74 crystals, 83 quadrupole couplings of various elements lay typically 10% from the measured ones, and within 25% four times in five, though small ones can be far off."}, "notes": ["The gradients are for atoms at rest. Vzz is the tensor's principal value of largest size. A coupling is the size of eQVzz/h, for the isotope's tabulated quadrupole moment Q (Stone, IAEA, INDC(NDS)-0833, 2021). A site's number counts its element's sites in the structure's order.", "Spin–orbit coupling is left out, which can move the gradients at and beside I. In our tests it moved some heavy elements' by next to nothing, and Bi's in Bi₂Se₃ by over half.", "Our tests had no ²H, and no ¹⁴N in a molecule. Where water or a CH₃, NH₃ or NH₄ group turns, a measured coupling is an average, and can be far smaller.", "The remaining notes are on the crystal's structure and ground state.", "In a crystal of molecules, the gap in r²SCAN+rVV10 was typically 35 to 45% narrower than by G₀W₀ in our tests."], "caution": "Some of these results are doubtful; see the notes after them.", "structure": {"cell": {"a": 7.764, "b": 8.848, "c": 11.212, "alpha": 90.6, "beta": 101.97, "gamma": 113.77}, "sites": [["C", "2i", 0.0055, 0.0928, 0.167], ["C", "2i", 0.0392, 0.3213, 0.3515], ["C", "2i", 0.0665, 0.8481, 0.6427], ["C", "2i", 0.0817, 0.9619, 0.7364], ["C", "2i", 0.107, 0.2621, 0.1629], ["C", "2i", 0.1251, 0.3779, 0.2544], ["C", "2i", 0.2655, 0.041, 0.531], ["C", "2i", 0.3191, 0.9495, 0.3372], ["C", "2i", 0.3506, 0.0786, 0.4265], ["C", "2i", 0.4089, 0.9918, 0.2387], ["C", "2i", 0.4524, 0.7193, 0.6865], ["C", "2i", 0.466, 0.2437, 0.4136], ["C", "2i", 0.4786, 0.8444, 0.7742], ["H", "2i", -0.0062, 0.003, 0.0961], ["H", "2i", 0.0515, 0.4093, 0.4242], ["H", "2i", 0.1608, 0.0944, 0.7354], ["H", "2i", 0.1604, 0.7943, 0.4254], ["H", "2i", 0.2025, 0.5097, 0.2502], ["H", "2i", 0.3047, 0.1457, 0.5992], ["H", "2i", 0.4115, 0.8151, 0.8514], ["H", "2i", 0.4877, 0.3402, 0.4829], ["O", "2i", 0.2088, 0.7924, 0.3471], ["N", "2i", 0.1503, 0.8909, 0.5421], ["I", "2i", 0.287, 0.4719, 0.7095], ["I", "2i", 0.3705, 0.7991, 0.1123], ["Br", "2i", 0.2218, 0.335, 0.0279]], "relaxed_in": "r²SCAN+rVV10", "starting_structure": "a measured one from the Crystallography Open Database"}, "values": {"sites": {"C1": {"Vzz_1e21_V_per_m2": 2.67, "asymmetry": 0.2}, "C2": {"Vzz_1e21_V_per_m2": 2.87, "asymmetry": 0.14}, "C3": {"Vzz_1e21_V_per_m2": -2.52, "asymmetry": 0.33}, "C4": {"Vzz_1e21_V_per_m2": 2.48, "asymmetry": 0.1}, "C5": {"Vzz_1e21_V_per_m2": -3.48, "asymmetry": 0.61}, "C6": {"Vzz_1e21_V_per_m2": 2.82, "asymmetry": 0.28}, "C7": {"Vzz_1e21_V_per_m2": 3.38, "asymmetry": 0.2}, "C8": {"Vzz_1e21_V_per_m2": -2.8, "asymmetry": 0.35}, "C9": {"Vzz_1e21_V_per_m2": 1.44, "asymmetry": 0.45}, "C10": {"Vzz_1e21_V_per_m2": -2.38, "asymmetry": 0.95}, "C11": {"Vzz_1e21_V_per_m2": -2.65, "asymmetry": 0.9}, "C12": {"Vzz_1e21_V_per_m2": 2.66, "asymmetry": 0.05}, "C13": {"Vzz_1e21_V_per_m2": 2.67, "asymmetry": 0.31}, "H1": {"Vzz_1e21_V_per_m2": 2.88, "asymmetry": 0.07, "isotope": "2H", "quadrupole_coupling_size_MHz": 0.199, "highest_NQR_line_MHz": 0.153}, "H2": {"Vzz_1e21_V_per_m2": 2.88, "asymmetry": 0.06, "isotope": "2H", "quadrupole_coupling_size_MHz": 0.199, "highest_NQR_line_MHz": 0.153}, "H3": {"Vzz_1e21_V_per_m2": 2.92, "asymmetry": 0.08, "isotope": "2H", "quadrupole_coupling_size_MHz": 0.202, "highest_NQR_line_MHz": 0.155}, "H4": {"Vzz_1e21_V_per_m2": 1.9, "asymmetry": 0.29, "isotope": "2H", "quadrupole_coupling_size_MHz": 0.132, "highest_NQR_line_MHz": 0.108}, "H5": {"Vzz_1e21_V_per_m2": 2.81, "asymmetry": 0.07, "isotope": "2H", "quadrupole_coupling_size_MHz": 0.194, "highest_NQR_line_MHz": 0.149}, "H6": {"Vzz_1e21_V_per_m2": 2.64, "asymmetry": 0.08, "isotope": "2H", "quadrupole_coupling_size_MHz": 0.182, "highest_NQR_line_MHz": 0.14}, "H7": {"Vzz_1e21_V_per_m2": 2.85, "asymmetry": 0.07, "isotope": "2H", "quadrupole_coupling_size_MHz": 0.197, "highest_NQR_line_MHz": 0.152}, "H8": {"Vzz_1e21_V_per_m2": 2.85, "asymmetry": 0.08, "isotope": "2H", "quadrupole_coupling_size_MHz": 0.197, "highest_NQR_line_MHz": 0.152}, "O": {"Vzz_1e21_V_per_m2": 13.2, "asymmetry": 0.32, "isotope": "17O", "quadrupole_coupling_size_MHz": 8.15, "highest_NQR_line_MHz": 2.4}, "N": {"Vzz_1e21_V_per_m2": -7.73, "asymmetry": 0.01, "isotope": "14N", "quadrupole_coupling_size_MHz": 3.82, "highest_NQR_line_MHz": 2.87}, "I1": {"Vzz_1e21_V_per_m2": 109, "asymmetry": 0.02, "isotope": "127I", "quadrupole_coupling_size_MHz": 1815, "highest_NQR_line_MHz": 545}, "I2": {"Vzz_1e21_V_per_m2": 114, "asymmetry": 0.13, "isotope": "127I", "quadrupole_coupling_size_MHz": 1889, "highest_NQR_line_MHz": 565}, "Br": {"Vzz_1e21_V_per_m2": 73.2, "asymmetry": 0.07, "Vzz_axis": "towards a neighbouring C", "isotope": "79Br", "quadrupole_coupling_size_MHz": 546, "highest_NQR_line_MHz": 273}}}, "ground_state": {"method": "r²SCAN+rVV10", "program": "dft", "energy_above_hull_meV_per_atom": 302, "magnetic_order": "none"}, "notes_on_the_results": {"notes": ["By Löwdin's projections, Br's p orbital along the axis of Vzz holds 1.21 electrons, and the two across it 1.94 each on average. These counts move charge from anions to cations, so they compare only between sites with like neighbours, and to about 0.03 electron. In our tests such counts followed large changes of a gradient, but not always those of about 10%.", "Where the asymmetry is near 1, Vzz's sign and axis say little.", "The remaining notes are on the crystal's structure and ground state.", "Its volume ends 6% smaller than in the measured structure from which it began. The calculation leaves out thermal and zero-point expansion."]}, "run_times": {"this_property": ["r²SCAN+rVV10 single point with electric field gradients (52 atoms, 60 k-points): 53 s on 16 vCPUs (Intel Xeon).", "r²SCAN+rVV10 single point (52 atoms, 60 k-points): 55 s on 16 vCPUs (Intel Xeon).", "Together these used 29 vCPU-minutes."]}}